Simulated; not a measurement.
{"material": "amorphous Sn₃₈Zn₃₆In₂₆ oxide", "nominal_atomic_percent": {"In": 10.36, "O": 60.16, "Sn": 15.14, "Zn": 14.34}, "how_its_cells_were_made": "The learned potential PET-MAD-S 1.6 cooled 6 melts of about 98 atoms (starting temperature 3300 to 3900 K) at 73 to 680 K/ps, with its pressure corrected to DFT's, to 45% of their starting temperature, and then to 300 K in a few ps. VASP, in r²SCAN+rVV10 without spin, then relaxed each glass's atoms and volume at 0 K. Springs kept the hot anions from pairing. So fast a quench leaves more disorder than a real glass has, and the composition may really crystallise or unmix.", "cell": "Number 4 of 6. One cell's values scatter about the glass's.", "atoms_in_the_cell": {"In": 10, "O": 59, "Sn": 15, "Zn": 14}, "structure": {"method": "A learned potential's quench, last relaxed in r²SCAN+rVV10 by our DFT code.", "cubic_cell_side_angstrom": 10.699, "positions_angstrom": {"In": [[3.76, 0.08, 3.4], [9.4, 7.78, 4.55], [2.68, 9.55, 0.04], [4.31, 5.6, 2.64], [8.78, 2.23, 2.32], [5.17, 10.57, 7.86], [7.14, 10.46, 4.84], [10.27, 6.42, 7.66], [10.38, 3.83, 10.68], [2.28, 9.97, 6.58]], "O": [[1.03, 2.03, 6.33], [1.9, 7.67, 10.05], [5.69, 9.33, 6.14], [2.53, 9.81, 2.08], [0.46, 2.66, 9.17], [4.36, 1.38, 1.66], [9.03, 0.53, 8.56], [6.75, 7.26, 1.02], [5.8, 4.35, 1.53], [2.72, 6.69, 3.61], [0.16, 4.76, 6.4], [9.21, 5.17, 9.42], [3.6, 3.8, 10.14], [8.33, 8.84, 6.1], [4.71, 9.11, 0.35], [9.44, 1.89, 0.31], [3.27, 9.4, 8.31], [6.55, 1.18, 6.56], [2.39, 4.09, 4.72], [3.98, 6.47, 0.8], [8.93, 0.73, 5.5], [10.45, 8.36, 8.26], [0.28, 7.28, 5.76], [5.79, 10.23, 3.15], [10.22, 2.87, 3.88], [0.04, 8.22, 2.91], [1.1, 5.22, 0.82], [7.23, 2.23, 3.89], [5.59, 4.29, 4.26], [5.43, 7.13, 3.57], [9.49, 7.32, 0.75], [7.24, 3.04, 9.44], [6.93, 1.81, 1.31], [8.16, 6.32, 7.33], [8.16, 8.97, 3.31], [2.93, 6.67, 6.43], [4.65, 1.93, 4.45], [6.27, 8.48, 8.78], [5.89, 0.62, 9.64], [8.47, 5.92, 4.37], [2.32, 0.83, 10.19], [0.41, 10.06, 5.83], [1.97, 1.47, 3.96], [5.62, 6.57, 6.18], [8.96, 4.44, 1.49], [6.56, 5.6, 9.73], [3.61, 0.83, 6.73], [8.27, 3.5, 6.48], [1.33, 5.39, 8.67], [0.38, 5.28, 3.54], [7.91, 10.13, 0.62], [3.08, 9.27, 4.77], [0.17, 9.84, 0.31], [5.81, 4.06, 7.24], [3.15, 3.65, 7.18], [3.25, 3.72, 2.26], [9.89, 0.45, 2.88], [1.02, 2.57, 1.34], [4.08, 6.38, 8.92]], "Sn": [[1.36, 3.55, 3.05], [2.6, 5.69, 10.27], [5.36, 7.39, 10.24], [2.91, 2.34, 0.63], [8.07, 5.89, 0.45], [2.99, 2.35, 5.61], [7.78, 1.13, 10.11], [5.62, 2.72, 2.66], [6.33, 2.94, 5.63], [9.47, 9.5, 1.77], [7.56, 4.57, 8.16], [1.6, 5.94, 5.11], [0.03, 1.0, 4.69], [1.23, 3.59, 7.66], [6.85, 7.86, 7.03]], "Zn": [[4.34, 7.8, 5.13], [9.47, 4.4, 4.95], [4.31, 5.33, 7.19], [0.1, 6.43, 1.99], [1.97, 8.45, 3.25], [5.61, 3.84, 10.34], [8.48, 1.65, 7.13], [10.67, 8.14, 10.1], [9.67, 9.81, 7.24], [6.63, 5.93, 4.56], [0.26, 0.89, 10.15], [2.66, 7.57, 8.13], [6.4, 8.43, 2.55], [5.83, 10.62, 0.94]]}}, "density": {"method": "The volume that VASP's r²SCAN+rVV10 gave after the learned potential's quench.", "known_error": "It was 4% from the measured density (root mean square) in 45 oxide glasses and dense films.", "g_per_cm3": 6.49}, "thermal_conductivity": {"method": "Calculated by the harmonic theory of Allen and Feldman, in r²SCAN+rVV10 without spin, by our plane-wave PAW DFT code. That relaxed the cell's atoms again at its volume, to 0.003 eV/Å, and found its force constants by perturbation theory, at 500 eV and Γ. They were interpolated to 4×4×4 wavevectors, with the long-ranged forces of the Born charges. A mode's diffusivity sums its couplings to the others by the heat flux, and we gave that sum's delta function a Gaussian's standard deviation of 1 meV, which is four spacings of the lower half of the modes. The modes have Bose–Einstein statistics, and the structure is frozen at every temperature. Anharmonicity, the long free paths of sound waves, any electrons' heat and a film's interfaces are left out.", "known_error": "It usually reads low, and it failed its check on films. For about 55 bulk oxide glasses at room temperature, it gave a median 0.8 of the measured value, and 0.65 to 1.1 for eight in ten. About a quarter of those were measured as diffusivities, which we multiplied by our own heat capacities. For 19 oxide and nitride films the median was 0.8 too, but that range was 0.5 to 1.6, and it predicted the changes between one laboratory's films no better than assuming none. In–Zn and In–Ga–Zn oxides read 0.45 to 0.75, and no oxide of Hf or Zr could be checked. Other temperatures are nearly unchecked, and the cold values can be much lower still, as Si₃N₄'s was at 100 K.", "at_300_k_w_per_m_k": 0.814, "along_x_y_and_z_at_300_k_w_per_m_k": [0.808, 0.83, 0.805], "by_temperature_w_per_m_k": {"100 K": 0.449, "150 K": 0.594, "200 K": 0.695, "250 K": 0.765, "300 K": 0.814, "400 K": 0.873, "500 K": 0.905, "600 K": 0.924}}, "dielectric_response": {"method": "Perturbation theory in r²SCAN+rVV10 by our DFT code, on a shifted 2×2×2 mesh, with the ions' part from the harmonic modes at Γ. One soft mode can dominate that part in a cell.", "known_error": "These weren't themselves checked against measurements. In 356 oxide cells both constants were a median 2% above those of a method in VASP, whose static constant erred by about 25% against measured oxides. That one was 1.6 to 1.8 times too high for five of nine films with much La or Zr, and only 0.4 to 0.6 of the four highest measured constants, those of Nb₂O₅, SrTa₂O₆, LaLuO₃ and a bismuth borate.", "electronic_dielectric_constant": 4.39, "static_dielectric_constant": 15.7, "mean_born_charges_e": {"In": 3.33, "O": -2.1, "Sn": 3.97, "Zn": 2.2}}, "notes_on_the_results": {"remarks": ["1 of the 6 melts showed Bragg peaks at first, and ended amorphous only when cooled again, faster."]}, "run_times": ["r²SCAN+rVV10 relaxation, perturbation theory with a field and Allen–Feldman sums in our DFT code (98 atoms): 620 s on 16 vCPUs (AMD EPYC)."]}